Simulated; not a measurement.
{"formula": "Rb2FeCl4", "space_group": "I4/mmm", "property": "refractive index and optical absorption", "method": {"name": "r²SCAN+U+rVV10 by independent particles, moved to HSE06's gap, without excitons, local fields, phonons or spin–orbit coupling", "program": "dft", "known_error": "We have no test on magnets, and in our tests on 54 other crystals with direct gaps over 1.2 eV, it missed the refractive index measured below the gap by 3% on average."}, "notes": ["In a magnet one shift for all transitions is crude, and those within an ion's own shell, which colour many such crystals, are missing.", "The onsets share the error of HSE06's gap. In our tests on 44 magnetic insulators of 3d metals, HSE06 missed the measured gap, mostly an edge of absorption, by 0.7 eV on average, and was usually too wide.", "The remaining notes are on the crystal's structure and ground state.", "In our tests on five chlorides and bromides, the gap in r²SCAN with a U was up to 1.5 eV too narrow.", "r²SCAN+U+rVV10 can choose the wrong magnetic order, or give one to a crystal that really has none."], "caution": "The crystal's structure or ground state is in some doubt; see the notes after the results.", "values": {"refractive_index_at_long_wavelengths": 1.69, "electronic_permittivity": 2.86, "refractive_index_at_589_nm": 1.72, "birefringence_at_long_wavelengths": 0.007, "birefringence_at_589_nm": 0.007, "abbe_number": 37, "onset_of_direct_absorption_at_1_per_μm_eV": 4.95, "onset_above_band_gap_eV": 0.98, "onset_of_direct_absorption_at_10_per_μm_eV": 5.01, "direct_absorption_at_589_nm_per_μm": 0, "efficiency_of_an_ideal_solar_cell_0.5_μm_thick_by_direct_absorption_percent": 0.0}, "structure": {"cell": {"a": 4.991, "c": 15.836}, "sites": [["Rb", "4e", 0, 0, 0.3602], ["Fe", "2a", 0, 0, 0], ["Cl", "4c", 0, 0.5, 0], ["Cl", "4e", 0, 0, 0.1553]], "relaxed_in": "r²SCAN+U+rVV10 (U = 2.5 eV on Fe)", "starting_structure": "a calculated one from the Alexandria database"}, "ground_state": {"method": "r²SCAN+U+rVV10", "program": "dft", "energy_above_hull_meV_per_atom": 0, "magnetic_order": "antiferromagnetic"}, "notes_on_the_results": {"notes": ["Every transition is moved up by 0.63 eV, which makes the least direct gap 4.03 eV, as in HSE06. The band gap in HSE06 is 3.97 eV, and without phonons nothing is absorbed between the two.", "The transition across r²SCAN+U+rVV10's least direct gap is forbidden or nearly so: its Kane energy 2|p|²/m is under 0.01 eV. No transition at that point up to 3.0 eV higher has a mean Kane energy of 1 eV.", "Direct absorption that is under 1 per μm, but can still matter in a thick piece, begins at the least direct gap of 4.03 eV.", "The polarisations' onsets lie close together: their spread, from where one reaches 1 per μm to where all do, is 0.06 eV.", "Up to 11 eV, the mean ε₂, smoothed by 0.1 eV, has 6 peaks, of which the lowest in energy and the most prominent are 1.1 at 5.1 eV, 1.4 at 6.8 eV, 3.9 at 9.9 eV and 3.9 at 10.6 eV.", "The remaining notes are on the crystal's structure and ground state.", "Only estimates put some other structures of this formula higher, so one may still be lower. They rest on stored DFT results in the DFT code's r²SCAN+U, shifted by a fit to the scale of the DFT code's r²SCAN+U+rVV10. Only the shift depends on structures that a learned potential relaxed."]}, "run_times": {"this_property": ["HSE06 single point with band energies (14 atoms, 3×3×3 k-mesh, bands at 7 k-points, spin-polarised): 30 s on 16 vCPUs (Intel Xeon).", "r²SCAN+U+rVV10 single point with independent-particle optics (14 atoms, 120 k-points, 60-point k-mesh for the optics, 143 bands, k·p interpolation between the k-points, spin-polarised): 94 s on 16 vCPUs (Intel Xeon).", "r²SCAN+U+rVV10 single point with independent-particle optics (14 atoms, 120 k-points, 1 k-point for the optics, 41 empty bands, spin-polarised): 30 s on 16 vCPUs (Intel Xeon).", "Together these used 41 vCPU-minutes."]}}